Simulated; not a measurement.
{"formula": "YNi2Ge2", "space_group": "I4/mmm", "property": "shifts of the vibrations at Γ with pressure", "method": {"name": "harmonic modes at Γ, from force constants by perturbation theory in r²SCAN, in cells with 2% less and more volume, with the shape and atoms relaxed", "program": "The DFT code, with our own scripts for the modes and their slopes", "known_error": "In our only test on a metal, Sb, the slope was nearly twice the measured one, while in 14 insulators without moments, half of 62 measured slopes, all under 10 cm⁻¹ per GPa, were met within 0.4."}, "notes": ["A Grüneisen parameter is −d ln ν/d ln V, and a slope is that times the frequency over the bulk modulus, both at zero pressure and 0 K.", "In our tests, two codes' Grüneisen parameters differed by up to 0.15 for lines above 170 cm⁻¹, and mostly by up to 0.4 for those from 90 to 150, and none under 90 was compared. For a line near 90 cm⁻¹ that pressure softens fast, they were −5.9 and −4.4.", "In our tests on 20 non-magnetic metals in r²SCAN, 1.5 times the k-points along each axis changed the highest line's Grüneisen parameter by 3% or less in 18, and by 10 and 14% in the other two.", "The k-points can move a metal's low modes far: in our tests a denser mesh raised one by half in one metal, and made a large imaginary one real in another."], "caution": "Some of these results are doubtful; see the notes after them.", "values": {"highest_mode_slope_cm-1_per_GPa": 3.5, "highest_mode_gruneisen_parameter": 1.71, "least_gruneisen_parameter_of_modes_from_50_cm-1": 1.58, "modes": [{"frequency_cm-1": 74, "symmetry": "Eg", "allowed_in": "Raman", "gruneisen_parameter": 2.5, "slope_cm-1_per_GPa": 1.4, "kinetic_energy_and_motion": "Ni 55%, Ge 45%"}, {"frequency_cm-1": 141, "symmetry": "A2u", "allowed_in": "infrared", "gruneisen_parameter": 2.3, "slope_cm-1_per_GPa": 2.5, "kinetic_energy_and_motion": "Y 74%, Ge 18%"}, {"frequency_cm-1": 146, "symmetry": "Eu", "allowed_in": "infrared", "gruneisen_parameter": 2.5, "slope_cm-1_per_GPa": 2.8, "kinetic_energy_and_motion": "Y 73%, Ni 19%"}, {"frequency_cm-1": 173, "symmetry": "B1g", "allowed_in": "Raman", "gruneisen_parameter": 1.8, "slope_cm-1_per_GPa": 2.4, "kinetic_energy_and_motion": "Ni 100%"}, {"frequency_cm-1": 236, "symmetry": "A2u", "allowed_in": "infrared", "gruneisen_parameter": 1.58, "slope_cm-1_per_GPa": 2.9, "kinetic_energy_and_motion": "Ni 59%, Ge 41%; stretches Ni–Ge"}, {"frequency_cm-1": 240, "symmetry": "A1g", "allowed_in": "Raman", "gruneisen_parameter": 2.31, "slope_cm-1_per_GPa": 4.3, "kinetic_energy_and_motion": "Ge 100%"}, {"frequency_cm-1": 259, "symmetry": "Eu", "allowed_in": "infrared", "gruneisen_parameter": 1.59, "slope_cm-1_per_GPa": 3.2, "kinetic_energy_and_motion": "Ge 51%, Ni 47%; stretches Ni–Ge"}, {"frequency_cm-1": 260, "symmetry": "Eg", "allowed_in": "Raman", "gruneisen_parameter": 1.71, "slope_cm-1_per_GPa": 3.5, "kinetic_energy_and_motion": "Ge 55%, Ni 45%; stretches Ni–Ge"}], "bulk_modulus_GPa": 129, "percent_change_of_axes_for_1_percent_of_volume": {"a": 0.34, "c": 0.32}}, "structure": {"cell": {"a": 4.042, "c": 9.736}, "sites": [["Y", "2a", 0, 0, 0], ["Ni", "4d", 0, 0.5, 0.25], ["Ge", "4e", 0, 0, 0.3703]], "relaxed_in": "r²SCAN", "starting_structure": "a calculated one from the Materials Project"}, "ground_state": {"method": "r²SCAN", "program": "dft", "energy_above_hull_meV_per_atom": 0, "magnetic_order": "none"}, "notes_on_the_results": {"notes": ["If it's really a metal, free electrons largely hide the infrared lines.", "A separate calculation of its harmonic spectrum, by frozen waves, found no imaginary mode at its own wavevectors."]}, "run_times": {"this_property": ["r²SCAN relaxation in a fixed cell, 5 runs (5 atoms, 1,125 k-points): from 13 s (1 step) to 17 s (3 steps) on 4 vCPUs (AMD EPYC), summing to 74 s.", "r²SCAN DFPT Γ-point phonons with their ground state, 3 runs (5 atoms, 1,125 k-points): 2.8 to 3.3 min each on 16 vCPUs (AMD EPYC), summing to 9.1 min.", "Together these used 2.5 vCPU-hours."]}}